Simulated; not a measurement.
{"formula": "BiSbTe2", "space_group": "P3m1", "property": "band gap", "method": {"name": "HSE06, without phonons or spin–orbit coupling, but for the values that name the coupling", "program": "dft", "known_error": "In our tests HSE06 closed several narrow gaps, of up to 0.3 eV, and an optical one of 0.75 eV. A zero can also be false where the real crystal has a lower symmetry."}, "notes": ["The calculation keeps the crystal's symmetry, so it could miss a gap that needs orbitals or charges to order, or atoms to pair."], "caution": "The crystal's structure or ground state is in some doubt; see the notes after the results.", "structure": {"cell": {"a": 4.308, "c": 25.653}, "sites": [["Bi", "1a", 0, 0, 0], ["Bi", "1a", 0, 0, 0.2541], ["Bi", "1b", "1/3", "2/3", 0.5958], ["Sb", "1a", 0, 0, 0.4152], ["Sb", "1a", 0, 0, 0.8389], ["Sb", "1c", "2/3", "1/3", 0.6594], ["Te", "1b", "1/3", "2/3", 0.0686], ["Te", "1b", "1/3", "2/3", 0.3376], ["Te", "1b", "1/3", "2/3", 0.7734], ["Te", "1c", "2/3", "1/3", 0.1858], ["Te", "1c", "2/3", "1/3", 0.4812], ["Te", "1c", "2/3", "1/3", 0.9179]], "relaxed_in": "r²SCAN+rVV10", "starting_structure": "a calculated one from the Materials Project"}, "values": {"band_gap_eV": 0.0, "band_gap_with_spin_orbit_eV": 0.0}, "ground_state": {"method": "r²SCAN+rVV10", "program": "dft", "energy_above_hull_meV_per_atom": 51, "band_gap_eV": 0.0, "band_gap_with_spin_orbit_eV": 0.0, "magnetic_order": "none"}, "notes_on_the_results": {"notes": ["The bands touch, cross or nearly do, so any gap is under 0.05 eV.", "The band edges aren't followed once the gap has closed, so how far the bands overlap or have crossed is unknown.", "When HSE06 is made self-consistent with spin–orbit coupling, any gap is still under 0.05 eV.", "The remaining notes are on the crystal's structure and ground state.", "The ground state's bands, in r²SCAN+rVV10, touch or overlap only slightly, and that functional can close a real gap.", "Spin–orbit coupling takes the ground state's density of states at the Fermi level from 0.01 to 0.05 per eV per atom."]}, "run_times": {"this_property": ["HSE06 single point with band energies (12 atoms, 98 k-points, bands at 6 k-points): 3.5 min on 32 vCPUs (AMD EPYC).", "HSE06+SOC single point with band energies (12 atoms, 98 k-points, bands at 2 k-points): 1.9 h on 16 vCPUs (AMD EPYC).", "Together these used 32 vCPU-hours."]}}